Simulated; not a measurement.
{"formula": "Mg3Si4O10(OH)2", "space_group": "P-1", "property": "Seebeck coefficient against doping and temperature", "of": {"carriers": "holes"}, "method": {"name": "Boltzmann equation at a constant relaxation time, on r²SCAN's bands with spin–orbit coupling and without rVV10", "program": "The DFT code and BoltzTraP2 26.3.1", "known_error": "In our only tests with gaps over 1 eV in r²SCAN, on three oxides and TiCoSb, whose gaps reach 2.2 eV, it fell short of all 14 measured coefficients, typically by a third. Our checks add no k-points between the lines that a note describes, so a value can occasionally be off by several times what they show, above all where many bands cross near an edge, as in a supercell."}, "notes": ["Each mass is that of one parabolic band with as many holes and the same conductivity or Seebeck coefficient.", "The values without an axis are for grains of all orientations side by side. In so low a symmetry the axes are the conductivity's principal ones, which are found anew at each doping and temperature.", "While one sign of carrier conducts, the coefficient depends on how the relaxation time changes with energy, and not on its length. The second set of values has scattering in proportion to the density of states, which in doped crystals missed measurements by more, nearly always falling short, and sometimes had the wrong sign.", "Doping only moves the Fermi level in the static crystal's bands, which is crude at 10²¹ per cm³. Phonon drag and polarons are left out, and whether the crystal can be so doped or so heated isn't calculated.", "The remaining notes are on the crystal's structure and ground state.", "The gap in r²SCAN+rVV10 is typically 20 to 30% too narrow, by our tests."], "caution": "Some of these results are doubtful; see the notes after them.", "structure": {"cell": {"a": 5.274, "b": 5.273, "c": 9.343, "alpha": 84.03, "beta": 79.78, "gamma": 60.15}, "sites": [["Mg", "1a", 0, 0, 0], ["Mg", "2i", 0.3334, 0.3334, 0.9998], ["H", "2i", 0.0649, 0.3403, 0.7808], ["Si", "2i", 0.2464, 0.9888, 0.2952], ["Si", "2i", 0.4206, 0.6781, 0.7048], ["O", "2i", 0.0335, 0.3379, 0.8854], ["O", "2i", 0.1044, 0.8795, 0.6466], ["O", "2i", 0.2987, 0.9958, 0.1188], ["O", "2i", 0.3689, 0.6717, 0.8812], ["O", "2i", 0.3633, 0.1849, 0.3555], ["O", "2i", 0.4282, 0.6532, 0.3535]], "relaxed_in": "r²SCAN+rVV10", "starting_structure": "a measured one from the Crystallography Open Database"}, "values": {"net_doping_per_cm3": [1e+18, 1e+19, 1e+20, 1e+21], "seebeck_coefficient_microvolt_per_K": {"300 K": [765, 567, 370, 185], "600 K": [839, 640, 442, 246], "900 K": [872, 673, 475, 277]}, "seebeck_coefficient_with_scattering_by_density_of_states_microvolt_per_K": {"300 K": [714, 516, 322, 153], "600 K": [822, 624, 426, 236], "900 K": [862, 664, 465, 269]}, "seebeck_coefficient_by_axis_microvolt_per_K": {"best conducting": {"300 K": [748, 550, 354, 176], "600 K": [830, 632, 434, 238], "900 K": [864, 665, 467, 269]}, "second": {"300 K": [781, 583, 385, 188], "600 K": [844, 646, 448, 250], "900 K": [876, 678, 479, 281]}, "third": {"300 K": [883, 684, 483, 266], "600 K": [879, 680, 481, 276], "900 K": [906, 707, 509, 308]}}, "conductivity_over_relaxation_time_1e18_per_ohm_m_s": {"300 K": [0.0037, 0.037, 0.37, 3.5], "600 K": [0.0033, 0.033, 0.33, 3.3], "900 K": [0.003, 0.03, 0.3, 3.0]}, "conductivity_over_relaxation_time_by_axis_1e18_per_ohm_m_s": {"best conducting": {"300 K": [0.0065, 0.065, 0.63, 5.7], "600 K": [0.0052, 0.052, 0.52, 5.0], "900 K": [0.0046, 0.046, 0.45, 4.4]}, "second": {"300 K": [0.0044, 0.044, 0.44, 4.5], "600 K": [0.0042, 0.042, 0.42, 4.2], "900 K": [0.0039, 0.039, 0.39, 3.9]}, "third": {"300 K": [0.00034, 0.0034, 0.035, 0.46], "600 K": [0.00055, 0.0055, 0.055, 0.58], "900 K": [0.00058, 0.0058, 0.059, 0.59]}}, "fermi_level_below_the_valence_band_top_eV": {"300 K": [-0.17, -0.11, -0.05, 0.02], "600 K": [-0.39, -0.27, -0.15, -0.02], "900 K": [-0.63, -0.45, -0.27, -0.08]}, "conductivity_mass_in_electron_masses": {"300 K": [7.5, 7.5, 7.6, 7.9], "600 K": [8.5, 8.5, 8.5, 8.6], "900 K": [9.3, 9.3, 9.3, 9.5]}, "seebeck_mass_in_electron_masses": {"300 K": [8.2, 8.2, 8.3, 8.4], "600 K": [7.3, 7.3, 7.2, 7.1], "900 K": [6.2, 6.2, 6.2, 6.1]}, "highest_power_factor_over_relaxation_time_1e10_W_per_m_K2_s": {"300 K": 12, "600 K": 20, "900 K": 23}, "doping_at_that_power_factor_per_cm3": {"300 K": 1e+21, "600 K": 1e+21, "900 K": 1e+21}, "seebeck_coefficient_at_that_power_factor_microvolt_per_K": {"300 K": 185, "600 K": 246, "900 K": 277}, "gap_of_these_bands_eV": 6.16}, "ground_state": {"method": "r²SCAN+rVV10", "program": "dft", "energy_above_hull_meV_per_atom": 0, "magnetic_order": "none"}, "notes_on_the_results": {"notes": ["The holes are so heavy that they may hop rather than move in bands, which the calculation assumes.", "The bands have a gap of 6.16 eV, against a gap of 6.17 eV without spin–orbit coupling. Without spin–orbit coupling the ground state has a narrower gap, of 6.07 eV, but these bands' own was kept.", "Within 0.3 eV of their top, the valence bands have maxima at Γ (one valley), at Γ (one valley, 0.03 eV lower), at the zone-boundary point k = (0, 0, 0.5) (one valley, 0.12 eV lower), at the zone-boundary point k = (0, 0, 0.5) (one valley, 0.14 eV lower) and further off at other points. Here k is in the reciprocal axes of the conventional cell. Valleys with a barrier of under 15 meV between them count as one. Where two bands cross, the interpolation can make the crossing look like a valley.", "The sums count the calculated bands' states within 1.2 eV of the band edges, with BoltzTraP2's limit on the Fermi function's argument (fd._FD_XMAX) set to 60. For the second set, our script finds the mean squared velocity at each energy in bins of 0.005 meV, on up to eight randomly shifted k-meshes.", "BoltzTraP2 interpolated the bands from 681 k-points that symmetry leaves distinct, and misses further points near the edges by about 1 meV. The crystal's lattice planes lie up to 9.2 Å apart, so each k-point near a band edge was put on a line of 16 across the zone, at right angles to those planes. As a check, the sums were repeated with lines of half as many, and with a Fourier series that is smoother from one line to the next, each time with other random shifts. That changes the given tables of Seebeck coefficients and conductivities by 3% or less, with a coefficient's size taken as at least 86 μV/K and at most 500.", "The highest power factor is sought among the dopings of 10¹⁷ to 10²¹ per cm³ that give the coefficient the carriers' own sign, and leave the Fermi level within 0.5 eV of the gap. At 300, 600 and 900 K it is still rising at one of those limits."]}, "run_times": {"this_property": ["r²SCAN single point (21 atoms, 60 k-points): 14 s on 4 vCPUs (AMD EPYC).", "r²SCAN single point (21 atoms, 196 k-points): 12 s on 16 vCPUs (AMD EPYC).", "r²SCAN single point with band energies, 2 runs (21 atoms, 60 k-points): 6 s (bands at 14 k-points) and 15 s (bands at 169 k-points) on 16 vCPUs (AMD EPYC).", "r²SCAN+SOC single point with band energies, 3 runs (21 atoms, 60 k-points): from 20 s (bands at 20 k-points) to 69 s (bands at 91 k-points) on 16 vCPUs (Intel Xeon), summing to 2.2 min.", "r²SCAN+SOC single point with band energies, 3 runs (21 atoms, 60 k-points): from 50 s (bands at 169 k-points) to 2.2 min (bands at 170 k-points) on 16 vCPUs (Intel Xeon), summing to 4.7 min.", "BoltzTraP2, band interpolation and Boltzmann transport, 3 runs (21 atoms, 14 bands): from 45 s to 47 s (both of those: 681 irreducible k-points) on 4 vCPUs (AMD EPYC), summing to 2.3 min.", "BoltzTraP2, band interpolation and search for valleys (21 atoms, 14 bands, 178 irreducible k-points): 4 s on 4 vCPUs (AMD EPYC).", "Together these used 2.2 vCPU-hours."]}}